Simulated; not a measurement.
{"formula": "Sr3CdO4", "space_group": "Cmmm", "property": "Bader charges", "method": {"name": "r²SCAN, with Bader's analysis of the density", "program": "our DFT code", "known_error": "In our tests on over 100 crystals, our DFT code's and VASP's mean charges of an element differed by 0.01 e in the median, and by about 0.3 e at most, in perchlorates, where our DFT code's match a calculation with all the electrons."}, "notes": ["Sites are numbered by element in the order of the structure's list, and are given only where an element's atoms differ by 0.05 e or more.", "A Bader charge is not an oxidation state: in a salt it's usually smaller, and in an alloy it also counts how the atoms share the space.", "Our own script averages the atoms' charges, and gives any maximum of the density on a bond between two like atoms of a non-metal or metalloid to those atoms.", "The remaining notes are on the crystal's structure and ground state.", "The gap in r²SCAN is typically 20 to 30% too narrow, by our tests."], "caution": "The crystal's structure or ground state is in some doubt; see the notes after the results.", "values": {"mean_charges_e": {"Sr": 1.54, "Cd": 1.15, "O": -1.44}, "charges_of_unlike_sites_e": {"O1": -1.41, "O2": -1.46}, "mean_basin_volumes_Å3": {"Sr": 16.3, "Cd": 16.7, "O": 15.7}}, "structure": {"cell": {"a": 7.091, "b": 10.095, "c": 3.584}, "sites": [["Sr", "2a", 0, 0, 0], ["Sr", "4f", 0.25, 0.25, 0.5], ["Cd", "2b", 0.5, 0, 0], ["O", "4h", 0.2579, 0, 0.5], ["O", "4i", 0, 0.2512, 0]], "relaxed_in": "r²SCAN", "starting_structure": "a calculated one from the Alexandria database"}, "ground_state": {"method": "r²SCAN", "program": "our DFT code", "energy_above_hull_meV_per_atom": 30, "magnetic_order": "none"}, "notes_on_the_results": {"notes": ["The remaining notes are on the crystal's structure and ground state.", "Learned potentials relaxed some other structures of this formula and put them higher, and DFT didn't calculate them, so one may still be lower."]}, "run_times": {"this_property": ["Our DFT code, r²SCAN single point with Bader charges (8 atoms, 324 k-points): 18 s on 4 vCPUs (Intel Xeon)."]}}